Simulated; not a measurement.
{"formula": "BiScO3", "space_group": "C2/c", "property": "a calculation that gave no result", "of": {"calculation": "a search for hops in a learned potential", "settings": {"ion": "O", "by": "vacancy"}}, "method": {"name": "a search for hops in a learned potential, for the crystal as relaxed in r²SCAN", "program": "UPET 0.3.1, and the DFT code"}, "notes": ["The remaining notes are on the crystal's structure and ground state.", "With spin–orbit coupling a gap in r²SCAN is usually too narrow, so it needn't be nearer the real one than the gap without."], "structure": {"cell": {"a": 9.889, "b": 5.834, "c": 10.063, "beta": 108.47}, "sites": [["Bi", "8f", 0.1354, 0.1826, 0.6337], ["Sc", "4c", 0.25, 0.25, 0], ["Sc", "4e", 0, 0.2479, 0.25], ["O", "8f", 0.0809, 0.182, 0.082], ["O", "8f", 0.1474, 0.0317, 0.8344], ["O", "8f", 0.1602, 0.4642, 0.3673]], "relaxed_in": "r²SCAN", "starting_structure": "a calculated one from the Materials Project"}, "ground_state": {"method": "r²SCAN", "program": "dft", "energy_above_hull_meV_per_atom": 25, "magnetic_order": "none"}, "notes_on_the_results": {"notes": ["No barrier is given for O by vacancies in all three directions, since the search in the learned potential failed to reach the saddle of a hop that may decide the barrier, and a second search, in PET-OMat, gave no sound path either. So DFT had no sound path to calculate. The search ran in the learned potential PET-MAD, in a supercell of 60 atoms that repeats every 9.9 Å, with the crystal's lattice held. The vacancy and its saddles were then relaxed again in a cell of 300 atoms (16.2 Å), whose energies are given. The potential has no notion of charge. The vacancy is lowest at O2. It is as low at O2, 0.24 eV higher at O1, 0.24 eV higher at O1 and 0.55 eV higher at O3. Energies are counted from the vacancy's lowest form. The vacancy's lowest hops are one from O2 to O1, of 2.72 Å, with its saddle at 0.50 eV (0.67 in the smaller cell); one from O2 to O1, of 3.05 Å, at 0.50 eV; another from O2 to O1, of 2.72 Å, at 0.51 eV (0.67 in the smaller cell); another from O2 to O1, of 3.05 Å, at 0.51 eV; one from O2 to O1, of 2.91 Å, at 0.66 eV (0.82 in the smaller cell). Of 37 candidate hops, 16 were followed to a saddle. As the potential relaxes them, without DFT, the hops that it followed to a saddle cross the crystal in all three directions at 0.78 eV, which is at best an upper limit. That figure doesn't count as a value. Halfway along, and roughly relaxed by the potential in the smaller cell, one hop whose saddle wasn't reached lies at 0.60 eV. The search broke down there, so that is no result. The search was then repeated with PET-OMat as the potential. As the potential relaxes them, without DFT, the hops that it followed to a saddle cross the crystal in all three directions at 1.11 eV, which is at best an upper limit. That figure doesn't count as a value. Halfway along, and roughly relaxed by the potential in the smaller cell, 4 hops whose saddles weren't reached lie at 0.04 eV (though its saddle is probably over 0.19), 0.06 eV (though its saddle is probably over 0.21), 0.62 eV and 3.32 eV. The search broke down there, so that is no result. One of their bands had its highest image at 43.78 eV when given up, which is no result either. Every barrier, place, length and energy here, but the perfect crystal's, comes from structures that the learned potential relaxed and DFT didn't. The potential's own figures are also in doubt, since the top of a hop that may decide the barrier changes from 0.67 to 0.50 eV between supercells of 60 and 300 atoms. Fixed settings of the search for hops, unless a run says otherwise: BFGS relaxes the defect's forms to 0.015 eV/Å or for 150 steps, whichever comes first. Each hop is first relaxed halfway along, in up to 5 of the roomiest ways past the atoms in between. Only hops that may bear on a barrier, and a few more, get a band, by one of those ways. Another way gets one only if its middle lies below that band's top, so a lower way can be missed. A band starts with 5 to 9 images between its ends, and has springs of 1 eV/Å² and the improved tangent. FIRE moves it to 0.3 eV/Å or for 25 steps, and then, with its top image climbing and looser limits for the others, to 0.04 eV/Å or for 80 steps. A band that passes a resting place is split there. A top image that hasn't settled is then moved on its own, by BFGS. A hop is given up if its ends relax to other places, if over 0.12 eV/Å is left on its top image, or if an atom jumps over 2.2 Å between images. In a larger cell BFGS relaxes each form and saddle to 0.01 eV/Å or for 110 steps, with a saddle kept from moving along its band. Any band still running 120 minutes into the search is stopped, and so is any relaxation at 180 minutes. Within one search, any second potential only recalculates the energies, with no atom moved, and its figures aren't given here.", "The remaining notes are on the crystal's structure and ground state.", "The crystal's relaxation began in space group Cc with 20 atoms in the primitive cell, and ended within 0.03 Å of the higher symmetry of space group C2/c.", "Without spin–orbit coupling, a wide gap in r²SCAN of an oxide of Bi is typically within about 10% of the measured edge of absorption."]}, "run_times": {"this_calculation": ["The learned potential PET-MAD, relaxations and nudged elastic bands for a vacancy's hops, then single points of the smaller cell in PET-OMat (59 atoms, at least 16 paths, minima and saddles relaxed again with 299 atoms): 13 min on 16 vCPUs (Intel Xeon).", "The learned potential PET-OMat, relaxations and nudged elastic bands for a vacancy's hops, then single points of the smaller cell in PET-MAD (59 atoms, at least 9 paths, minima and saddles relaxed again with 299 atoms): 22 min on 16 vCPUs (AMD EPYC).", "Together these used 9.4 vCPU-hours."]}}